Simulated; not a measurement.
{"material": "amorphous SiO₂/largely crystalline HfO₂ with an oxide layer of Pr, at 3.6×10¹⁴ cations/cm²", "family": "thinner and thicker dipole layers between amorphous silica and largely crystalline hafnia", "design": {"dopant": "Pr", "codopant": null, "share": 50, "cations": 4}, "added_cations_1e14_per_cm2": {"Pr": 3.63}, "method": "Learned potentials made this structure. NEP89 quenched the two films, and PET-MAD relaxed them, and then, with every mass set to 25 u, melted the middle of the stack at 5000 K, held it at 3200 K for 4.5 ps, cooled it to 1400 K in 9 ps and then to 100 K, and relaxed it. r²SCAN in our DFT code at 500 eV (PAW, Γ point, dipole correction) then relaxed it for up to 12 steps, towards 0.12 eV/Å. Atoms tagged 0 stayed where the potentials put them, and those tagged 2 moved as one body. The undoped stacks' and crystalline oxides' values were calculated beforehand in our DFT code, with the same PAW files. A threshold shift is the vacuum step of a blank, which is the same stack with a layer of HfO₂, less this stack's. The learned potential is poor for open 4f shells, so it melted La in place of Pr, and only the DFT relaxation tells the two apart. There Pr is trivalent, with its 4f electrons held in the core, so their levels are left out of the gap. The blank's layer has as many cations as this one. What HSE06 adds to the blank is taken from a blank with eight. No cell was tested for whether bonds still join the silica to the hafnia.", "check_against_measurements": "At this dose the method failed its check. With La, Al and Y, mean shifts from the blank were 0.165 V off, where predicting no shift gives 0.166, though the three came out in the measured order. From the stack with no layer, which wasn't the check's zero, they were 0.05 V off. The measured values were interpolated or scaled from other doses, and the other elements and quantities are unchecked at this one. No measured shift was compared for Pr.", "limits": "There is no silicon channel, gate metal or fixed charge, and the layer was put at the interface by hand. The potentials have no explicit long-range electrostatics. PET-MAD's energies favour large dipoles more than r²SCAN's do, so it probably exaggerates differences between layers. The slab's free faces can set its gap. The melt's height is fixed by an assumed volume for each oxide, which the added thickness mostly repeats.", "note": "This is one small glass. Its step scatters from glass to glass by 0.6 to 1.2 V, depending on the layer, so only the mean of many is a prediction. A state's shares are as our DFT code divides it among the atoms, and another division would give other shares.", "caution": "Some of these results are doubtful; see the notes after them.", "zero_of_the_shifts": "The blank only adds HfO₂ to HfO₂, which should shift nothing, yet its vacuum step lies 0.21 ± 0.05 V from that of the stack with no layer, for an unknown cause. So the zero of these shifts is unsure by about that much, and those from the blank were mostly more negative than the measured ones.", "threshold_shift_of_all_cells_V": {"mean": -0.309, "standard_error": 0.072, "cells": 127, "mean_from_the_stack_with_no_layer": -0.095}, "r2SCAN": {"vacuum_step_hafnia_less_silica_eV": -0.582, "slab_gap_eV": 3.302, "highest_filled_state_shares": {"Si": 0.01, "O": 0.93, "Hf": 0.01, "Pr": 0.05}, "lowest_empty_state_shares": {"Si": 0.37, "O": 0.61, "Hf": 0.0, "Pr": 0.03}, "threshold_shift_V": -1.074, "largest_force_left_eV_per_angstrom": 2.003, "dopants": {"Pr": {"effective_coordination_number": 4.71, "oxygen_bond_angstrom": 2.367, "share_of_its_oxygens_on_Si": 0.62, "share_of_its_oxygens_on_Hf": 0.44}}, "Si_O_Si_bridges": 43, "oxygens_on_one_Si": 10, "O_O_bonds": 0}, "structure_from_the_learned_potentials": {"cell_angstrom": [10.5, 10.5, 28.0], "elements": "Si O O Si O O Si O O O O O O O O O O O Si Si O Si O O O O Si Si O O Si O O Si Si O Si O Si Si O O O O Si Si O O O O O O O Si Si O O O Si Si Si O O Si O O O Si O O O Si O O O O Hf O O O O Hf O O O O Hf O O O O O O Hf O Hf O O Hf O O O O Hf Hf Hf Hf Hf O Hf Hf Hf Hf O Hf Hf Hf O Hf O O O O Hf O Hf O O O O O O O O O O Hf O O Hf O Hf O O Pr O Pr O Pr O O O Pr O", "tags": "0010011010001101100100001001101110110010011110000110110111001001011101011112112111121122221212222122122211212111212211221112211122121222112221121111111111", "positions_angstrom": [[9.808, 4.388, 6.055], [6.827, 3.411, 7.849], [9.23, 9.038, 11.744], [0.954, 9.727, 6.503], [6.502, 7.398, 5.507], [4.815, 6.684, 9.986], [3.009, 4.506, 9.257], [2.878, 5.903, 8.411], [8.444, 7.872, 9.749], [0.759, 0.532, 5.517], [5.803, 4.938, 6.059], [9.678, 7.114, 7.511], [4.93, 5.86, 12.642], [4.543, 0.273, 11.236], [9.866, 4.404, 7.67], [2.928, 8.307, 9.199], [7.873, 5.29, 17.007], [4.779, 7.23, 7.344], [6.358, 0.833, 6.491], [8.828, 0.118, 11.286], [8.28, 4.0, 5.661], [10.03, 7.358, 5.948], [0.396, 3.266, 5.563], [7.738, 0.859, 7.39], [6.949, 4.501, 10.165], [0.888, 8.255, 5.822], [6.811, 3.658, 6.253], [9.495, 7.634, 10.945], [2.077, 9.817, 11.153], [4.859, 0.7, 7.207], [10.494, 3.658, 8.897], [2.913, 7.344, 11.665], [5.537, 2.125, 12.77], [3.263, 0.778, 7.641], [5.964, 3.486, 9.236], [3.189, 4.846, 10.838], [3.914, 7.117, 8.687], [10.159, 9.804, 7.525], [5.848, 1.248, 11.479], [6.037, 6.415, 6.702], [4.265, 3.652, 8.668], [6.1, 8.253, 15.633], [5.942, 2.124, 10.067], [1.558, 3.701, 9.072], [4.046, 6.184, 11.389], [0.844, 1.93, 6.368], [7.196, 6.24, 7.861], [6.655, 10.052, 5.51], [10.175, 5.834, 5.381], [2.327, 1.871, 11.64], [9.079, 6.07, 11.257], [2.39, 1.992, 6.931], [0.58, 7.678, 10.533], [3.012, 0.698, 10.835], [7.415, 8.677, 5.904], [9.807, 0.993, 12.204], [9.582, 3.682, 10.171], [3.051, 0.922, 9.214], [9.21, 0.554, 8.036], [8.287, 7.394, 8.279], [0.948, 5.393, 15.369], [6.299, 2.237, 5.646], [8.869, 8.301, 5.26], [2.104, 8.283, 10.623], [10.222, 1.77, 7.567], [8.431, 3.853, 12.455], [7.236, 0.369, 11.511], [8.338, 4.576, 11.078], [7.6, 8.695, 7.546], [9.124, 0.44, 9.648], [2.43, 9.941, 7.171], [9.624, 7.656, 15.092], [6.187, 2.664, 18.647], [7.973, 2.724, 16.878], [6.494, 7.886, 18.495], [6.251, 9.003, 22.729], [6.205, 4.05, 17.114], [0.549, 6.839, 14.746], [2.753, 9.005, 22.731], [8.541, 7.193, 14.039], [9.644, 7.986, 19.0], [9.896, 9.415, 17.411], [7.964, 10.276, 17.212], [4.497, 6.6, 20.727], [2.396, 4.704, 15.108], [1.008, 3.131, 17.196], [4.496, 2.602, 22.303], [9.749, 6.564, 22.688], [0.999, 9.324, 20.918], [2.749, 3.751, 22.74], [9.154, 7.482, 16.684], [6.247, 1.309, 22.674], [4.559, 0.309, 16.958], [2.75, 10.44, 21.197], [0.992, 1.354, 20.718], [6.251, 10.44, 21.201], [4.495, 1.349, 20.717], [4.243, 2.916, 16.81], [9.751, 10.444, 21.204], [9.751, 9.007, 22.736], [9.753, 5.348, 18.946], [4.5, 9.322, 20.912], [8.0, 1.353, 20.722], [4.501, 7.856, 22.307], [0.981, 1.657, 18.614], [7.923, 1.407, 18.535], [0.997, 2.602, 22.308], [2.757, 4.22, 17.418], [6.244, 3.751, 22.73], [0.804, 6.785, 18.67], [8.094, 6.674, 18.52], [9.556, 3.946, 17.188], [8.002, 7.856, 22.308], [1.053, 5.633, 17.011], [6.248, 5.191, 21.207], [2.748, 5.191, 21.213], [4.706, 6.719, 18.648], [9.628, 2.637, 18.771], [1.0, 7.858, 22.313], [9.747, 1.312, 22.678], [6.33, 5.41, 19.076], [2.74, 0.268, 19.001], [2.802, 2.847, 18.929], [9.749, 5.194, 21.214], [8.003, 6.602, 20.726], [2.731, 9.71, 17.019], [9.77, 0.189, 19.068], [6.168, 0.183, 19.077], [8.0, 4.076, 20.921], [8.004, 9.325, 20.915], [1.29, 8.366, 17.621], [2.75, 6.563, 22.684], [5.909, 4.208, 15.136], [2.745, 1.309, 22.669], [0.999, 4.077, 20.926], [6.253, 6.56, 22.678], [6.033, 9.38, 17.183], [0.91, 0.346, 17.058], [4.495, 4.073, 20.916], [7.998, 2.605, 22.308], [9.747, 3.753, 22.74], [4.457, 1.575, 18.57], [2.72, 5.724, 19.018], [0.995, 6.605, 20.73], [1.168, 10.263, 13.74], [10.19, 4.371, 15.187], [0.24, 3.024, 12.871], [1.48, 1.892, 14.219], [4.12, 3.057, 14.246], [4.098, 8.368, 17.764], [4.549, 5.431, 17.168], [10.042, 9.232, 15.229], [6.478, 6.396, 14.407], [2.721, 9.566, 15.118]]}, "structure_after_r2SCAN": {"cell_angstrom": [10.5, 10.5, 28.0], "elements": "Si O O Si O O Si O O O O O O O O O O O Si Si O Si O O O O Si Si O O Si O O Si Si O Si O Si Si O O O O Si Si O O O O O O O Si Si O O O Si Si Si O O Si O O O Si O O O Si O O O O Hf O O O O Hf O O O O Hf O O O O O O Hf O Hf O O Hf O O O O Hf Hf Hf Hf Hf O Hf Hf Hf Hf O Hf Hf Hf O Hf O O O O Hf O Hf O O O O O O O O O O Hf O O Hf O Hf O O Pr O Pr O Pr O O O Pr O", "tags": "0010011010001101100100001001101110110010011110000110110111001001011101011112112111121122221212222122122211212111212211221112211122121222112221121111111111", "positions_angstrom": [[9.808, 4.388, 6.055], [6.827, 3.411, 7.849], [9.484, 9.13, 11.554], [0.954, 9.727, 6.503], [6.502, 7.398, 5.507], [4.842, 6.645, 9.937], [2.981, 4.489, 9.226], [2.878, 5.903, 8.411], [8.457, 7.896, 9.775], [0.759, 0.532, 5.517], [5.803, 4.938, 6.059], [9.678, 7.114, 7.511], [5.072, 5.624, 12.467], [4.615, -0.075, 10.936], [9.866, 4.404, 7.67], [2.87, 8.248, 9.208], [7.681, 4.781, 16.315], [4.779, 7.23, 7.344], [6.358, 0.833, 6.491], [8.858, 0.069, 11.174], [8.28, 4.0, 5.661], [10.03, 7.358, 5.948], [0.396, 3.266, 5.563], [7.738, 0.859, 7.39], [6.819, 4.313, 10.15], [0.888, 8.255, 5.822], [6.811, 3.658, 6.253], [9.431, 7.449, 11.076], [2.049, 9.725, 11.082], [4.859, 0.7, 7.207], [10.464, 3.56, 8.838], [3.021, 7.294, 11.668], [5.577, 1.845, 12.452], [3.263, 0.778, 7.641], [5.892, 3.354, 9.179], [3.17, 4.81, 10.802], [3.914, 7.117, 8.687], [10.159, 9.804, 7.525], [5.871, 0.962, 11.187], [6.037, 6.415, 6.702], [4.265, 3.652, 8.668], [6.232, 7.595, 15.001], [5.918, 1.88, 9.804], [1.519, 3.654, 9.105], [4.102, 6.116, 11.337], [0.844, 1.93, 6.368], [7.196, 6.24, 7.861], [6.655, 10.052, 5.51], [10.175, 5.834, 5.381], [2.638, 1.673, 11.73], [9.209, 5.743, 10.504], [2.39, 1.992, 6.931], [0.593, 7.477, 10.717], [3.101, 0.496, 10.756], [7.415, 8.677, 5.904], [9.665, 1.078, 12.126], [9.41, 3.201, 10.01], [2.975, 0.949, 9.194], [9.21, 0.554, 8.036], [8.287, 7.394, 8.279], [0.897, 5.138, 14.699], [6.299, 2.237, 5.646], [8.869, 8.301, 5.26], [2.072, 8.135, 10.654], [10.222, 1.77, 7.567], [8.369, 4.043, 12.353], [7.253, 0.113, 11.273], [8.333, 4.397, 10.8], [7.6, 8.695, 7.546], [9.2, 0.529, 9.611], [2.43, 9.941, 7.171], [9.633, 7.364, 14.176], [6.009, 2.093, 17.98], [7.796, 2.202, 16.205], [6.29, 7.355, 17.843], [6.068, 8.447, 22.019], [5.993, 3.518, 16.474], [0.545, 6.552, 13.997], [2.57, 8.45, 22.021], [8.857, 7.026, 12.763], [9.403, 7.413, 18.108], [9.705, 8.913, 16.642], [7.787, 9.75, 16.499], [4.315, 6.044, 20.016], [2.123, 4.384, 13.996], [0.803, 2.712, 16.592], [4.313, 2.046, 21.593], [9.566, 6.008, 21.978], [0.817, 8.769, 20.208], [2.566, 3.195, 22.03], [8.962, 6.979, 15.615], [6.064, 0.753, 21.964], [4.413, -0.267, 16.248], [2.567, 9.884, 20.487], [0.809, 0.798, 20.008], [6.069, 9.884, 20.491], [4.312, 0.794, 20.007], [4.055, 2.372, 16.167], [9.568, 9.888, 20.494], [9.568, 8.452, 22.025], [9.608, 4.836, 18.172], [4.318, 8.767, 20.202], [7.817, 0.797, 20.011], [4.318, 7.3, 21.597], [0.786, 1.121, 17.924], [7.729, 0.855, 17.834], [0.814, 2.046, 21.598], [2.599, 3.653, 16.868], [6.061, 3.195, 22.02], [0.648, 6.28, 17.964], [7.853, 6.139, 17.822], [9.357, 3.435, 16.553], [7.819, 7.3, 21.598], [1.229, 5.282, 16.286], [6.065, 4.635, 20.497], [2.565, 4.636, 20.503], [4.507, 6.184, 17.946], [9.43, 2.093, 18.111], [0.817, 7.302, 21.603], [9.565, 0.756, 21.968], [6.142, 4.862, 18.365], [2.56, -0.289, 18.284], [2.62, 2.279, 18.302], [9.567, 4.638, 20.504], [7.82, 6.046, 20.016], [2.578, 9.167, 16.307], [9.612, -0.374, 18.343], [5.993, -0.384, 18.373], [7.817, 3.52, 20.21], [7.821, 8.769, 20.205], [1.081, 7.89, 16.952], [2.567, 6.007, 21.974], [5.809, 3.767, 14.562], [2.563, 0.753, 21.958], [0.816, 3.522, 20.216], [6.07, 6.005, 21.968], [5.89, 8.78, 16.433], [0.729, -0.137, 16.322], [4.312, 3.518, 20.205], [7.815, 2.049, 21.598], [9.564, 3.197, 22.03], [4.3, 0.975, 17.866], [2.542, 5.167, 18.392], [0.813, 6.049, 20.02], [1.007, 10.173, 13.272], [10.034, 4.196, 14.68], [0.224, 3.021, 12.695], [1.331, 1.708, 14.041], [3.885, 2.731, 13.622], [3.928, 7.772, 16.957], [4.314, 4.859, 16.527], [9.9, 8.919, 14.485], [6.842, 5.649, 13.836], [2.562, 9.067, 14.435]]}, "notes_on_the_results": {"known_limit": "Where our DFT code holds a lanthanide's 4f shell in the core, it uses pslibrary's PAW files with an added f projector. That projector was set by agreement with VASP, so a repeat in VASP isn't wholly independent. "}, "run_times": ["melt and quench of 2 cells with the learned potential PET-MAD, 64 runs (154 atoms): 2,975 to 7,373 s each on 4 vCPUs (AMD EPYC, Intel Xeon).", "r²SCAN relaxation in our DFT code, 128 runs (154 atoms): 126 to 710 s each on 16 vCPUs (AMD EPYC, Intel Xeon).", "HSE06 single point in our DFT code, 4 runs (154 atoms): 412 to 942 s each on 16 vCPUs (AMD EPYC, Intel Xeon)."]}